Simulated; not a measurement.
{"formula": "Co2Ni3Pd", "space_group": "R-3m", "property": "magnetocrystalline anisotropy and orbital moments", "method": {"name": "r²SCAN with spin–orbit coupling, in the projected form, by second variation, summed by tetrahedra, without the spins' canting", "program": "dft", "known_error": "On 20 ferromagnetic metals in our tests, given their measured structures and orders, it had the measured easy direction for 16 and the anisotropy constant within a factor of two for 10, but another order can reverse its sign. r²SCAN has no unique form for spins that can tilt. On 60 random magnets with small cells, in the DFT code but with smearing, older PAW data and coarser k-meshes, the spin–orbit part in its multicollinear form, which we trust less, differed from the projected form's by a median of 21%, and had the other sign for 6."}, "notes": ["The anisotropy field is 2K/M, the magnetic hardness is √(K/μ₀M²), and the bound on the energy product is for a coercivity as large as that field.", "The anisotropy is for 0 K, and includes the dipolar energy. We haven't tested the orbital moments against measurements.", "An element's sites are numbered as they come in the structure.", "The remaining notes are on the crystal's structure and ground state.", "r²SCAN puts the magnetic metals Cr, Fe and Co too low in energy beside many of their compounds, so one that has been made can seem unstable, most of all where that element is among its competing phases.", "r²SCAN can give a metal moments that are too large, or that the real one lacks, and can choose the wrong order."], "values": {"anisotropy_constant_MJ_per_m3": 1.06, "anisotropy_energy_meV_per_magnetic_atom": 0.091, "easy_axis": "c", "direction_is_clear_of_the_k_point_error": true, "anisotropy_field_T": 2.4, "magnetic_hardness_parameter": 1.04, "bound_on_the_energy_product_kJ_per_m3": 244, "spin_magnetisation_T": 1.11, "orbital_moments_μB": {"spins along c": {"Co1": 0.082, "Co2": 0.083, "Ni": 0.056, "Pd": 0.026}, "spins along a": {"Co1": 0.085, "Co2": 0.08, "Ni": 0.052, "Pd": 0.023}}}, "structure": {"cell": {"a": 5.038, "c": 18.751}, "sites": [["Co", "3a", 0, 0, 0], ["Co", "9e", 0.5, 0, 0], ["Ni", "18h", 0.1642, 0.8358, 0.5591], ["Pd", "6c", 0, 0, 0.2199]], "relaxed_in": "r²SCAN", "starting_structure": "a calculated one from the Alexandria database"}, "ground_state": {"method": "r²SCAN", "program": "dft", "energy_above_hull_meV_per_atom": 63, "magnetic_order": "ferromagnetic"}, "notes_on_the_results": {"notes": ["Spin–orbit coupling is added to the collinear state by second variation. In r²SCAN the spin moments within atomic spheres are Co1 2.06, Co2 2.08, Ni 0.85, Pd 0.30 μB. The magnetic atoms are taken to be those of Co1, Co2 and Ni.", "The easy axis is c. Spins at right angles to it, along a, cost 0.091 meV per magnetic atom more, so K = 1.06 MJ/m³, to within about 0.04 from the k-points and how they are summed.", "In meV per magnetic atom, the energy along a less that along c is made of +0.103 from spin–orbit coupling in second variation with smearing, −0.001 from removing the smearing and −0.012 from the dipolar fields between the atoms (without a sample's shape). Half the change in each element's spin–orbit energy is Co +0.033, Ni +0.067, Pd +0.005. That splits what two elements cause together equally between them, and would add up to the first part if second order were exact.", "Orbital moments are means over a site's atoms, projected on orthogonalised (Löwdin) atomic orbitals, in second variation, and positive where parallel to the atom's spin.", "The dipolar part is summed over the spin density of the run without spin–orbit coupling. It leaves out each atom's field on itself, taking an atom to be all the points that lie nearest to it.", "In its projected form, r²SCAN sees the spin density only along the direction that is being tested, so a tilt of the spins away from that direction has no exchange field. Symmetry lets the spins cant when they lie along some of these directions. The projected form leaves out the energy of that canting, which can exceed the whole anisotropy, and reverse its sign.", "The finest k-mesh has 2,560 points. The directions' energies are summed on it by tetrahedra, which have no smearing but converge more slowly with the k-mesh. The density, the spin and orbital moments and the elements' shares have a Gaussian smearing of 0.1 eV. The PAW data and the cutoff, of 561 eV, are the defaults of the DFT code."]}, "run_times": {"this_property": ["r²SCAN single point (12 atoms, 320 k-points, spin-polarised): 55 s on 4 vCPUs (Intel Xeon).", "NumPy and SciPy, dipolar sum over the spin density: 10 s on 4 vCPUs (Intel Xeon).", "r²SCAN single point with force-theorem magnetic anisotropy, continued from the converged state (12 atoms, 320 k-points, 2,560-point k-mesh for the non-self-consistent bands, spin-polarised): 7.6 min on 4 vCPUs (Intel Xeon).", "Together these used 35 vCPU-minutes."]}}